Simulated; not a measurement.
{"formula": "Zr6CuO", "space_group": "P-1", "property": "surface energy and work function", "of": {"face": "(1 2 1)", "termination": "2 Zr, with Zr2CuO at 0.27 Å beneath it as cut"}, "method": {"name": "r²SCAN on a slab", "program": "dft", "known_error": "In our r²SCAN tests, work functions were 0.2 eV too low on average and up to 0.7 (37 faces of 16 crystals), and five elements' mean surface energies within 21% of measurement; compounds' are untested."}, "notes": ["The surface stress is rough: in our test on one face of a metal, it went from 0.8 to 1.9 N/m with the mesh and the thickness.", "The cut breaks 30.8 Zr–Zr (3.14 to 3.43 Å), 6.5 Zr–Cu (2.63 to 3.07 Å) and 3.2 Zr–O (2.27 Å) bonds per nm², for the two new faces together.", "The slab is bare and stoichiometric. A learned potential (PET-OMat) chose its cut and starting positions, from which r²SCAN relaxed it, with its middle held. A reconstruction may have been missed, and no other thickness was tried.", "The remaining notes are on the crystal's structure and ground state.", "r²SCAN binds monovalent Cu in oxides too weakly against divalent Cu and the metal, by about 0.1 eV for each Cu atom in our test against measurement. So it makes Cu₂O unstable against CuO and Cu, though the real one is stable."], "values": {"surface_energy_J_per_m2": 1.64, "work_function_eV": 3.76, "tensile_surface_stress_averaged_over_directions_N_per_m": 1.2, "outer_atoms_move_out_from_slab_middle_A": {"Zr": -0.11}}, "structure": {"cell": {"a": 5.058, "b": 5.721, "c": 5.876, "alpha": 81.24, "beta": 66.45, "gamma": 89.15}, "sites": [["Zr", "2i", 0.0965, 0.6347, 0.7589], ["Zr", "2i", 0.2557, 0.1723, 0.4952], ["Zr", "2i", 0.4287, 0.7174, 0.1498], ["Cu", "1a", 0, 0, 0], ["O", "1h", 0.5, 0.5, 0.5]], "relaxed_in": "r²SCAN", "starting_structure": "a calculated one from the Alexandria database", "slab": {"atoms": 40, "thickness_A": 12.4, "surface_cell": {"a": 6.03, "b": 10.27, "gamma": 86.1}}}, "ground_state": {"method": "r²SCAN", "program": "dft", "energy_above_hull_meV_per_atom": 90, "magnetic_order": "none"}, "run_times": {"this_property": ["The learned potential PET-OMat, first guess at the structure, which DFT may not use (8 atoms): 9 s on 4 vCPUs (Intel Xeon).", "The learned potential PET-OMat, screening and relaxations of candidate slabs, 3 runs (at most 112 atoms): from 37 s (1 face) to 3.6 min (19 faces) on 16 vCPUs, summing to 5.0 min.", "r²SCAN relaxation in a fixed cell (40 atoms, 25 k-points, cell with vacuum, 6 steps): 6 s on one H100 GPU.", "r²SCAN relaxation in a fixed cell, 3 runs (cell with vacuum): from 61 s (40 atoms, 24 k-points, 7 steps) to 76 s (48 atoms, 28 k-points, 7 steps) on 16 vCPUs (AMD EPYC), summing to 3.4 min.", "r²SCAN single point, 8 runs: from 27 s (8 atoms, 1,320 k-points) to 65 s (48 atoms, 60 k-points, cell with vacuum) on 16 vCPUs, summing to 6.3 min.", "Together these used 3.9 vCPU-hours and 6 s of an H100.", "These runs were for 4 cuts of its faces together."]}}